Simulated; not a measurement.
{"formula": "Mg5PdAg6", "space_group": "Immm", "property": "plasma frequency and Fermi velocity", "method": {"name": "r²SCAN", "program": "The DFT code and BoltzTraP2 26.3.1", "known_error": "In our tests on 28 metals, its plasma frequencies missed the measured ones by 13% in the median and were mostly too high, most of all in the magnets Fe and FeSn, at 1.7 and 2.6 times the measured."}, "notes": ["BoltzTraP2 interpolated the bands from 3306 irreducible k-points. The sums over the Fermi surface are at 300 K, without spin–orbit coupling. The plasma frequency is Drude's, unscreened. All electrons are taken to have one mean free path λ, which isn't calculated. Correlations that make electrons heavier are left out."], "values": {"plasma_frequency_eV": 6.69, "rms_fermi_velocity_1e5_m_per_s": 10.3, "resistivity_times_mean_free_path_1e-16_ohm_m2": 12.0, "lowest_plasma_frequency_eV": 6.26, "highest_plasma_frequency_eV": 7.39, "resistivity_times_mean_free_path_along_best_axis_1e-16_ohm_m2": 10.1, "resistivity_times_mean_free_path_along_worst_axis_1e-16_ohm_m2": 13.3}, "structure": {"cell": {"a": 4.297, "b": 7.544, "c": 12.971}, "sites": [["Mg", "2a", 0, 0, 0], ["Mg", "4i", 0, 0, 0.351], ["Mg", "4j", 0.5, 0, 0.1742], ["Pd", "2d", 0.5, 0, 0.5], ["Ag", "4h", 0, 0.2649, 0.5], ["Ag", "8l", 0, 0.2448, 0.166]], "relaxed_in": "r²SCAN", "starting_structure": "a calculated one from the Alexandria database"}, "ground_state": {"method": "r²SCAN", "program": "dft", "energy_above_hull_meV_per_atom": 54, "magnetic_order": "none"}, "notes_on_the_results": {"notes": ["The plasma frequency is 7.39 eV along a, 6.35 along c and 6.26 along b, with a root mean square of 6.69. On their own k-mesh, these sums have 0.28 states per eV and atom at the Fermi level.", "The resistivity times λ is 10.1 × 10⁻¹⁶ Ω m² along a, 13.0 along c and 13.3 along b, with a harmonic mean of 12.0."]}, "run_times": {"this_property": ["r²SCAN single point with band energies, 13 runs (12 atoms, 243 k-points): from 7 s (bands at 77 k-points) to 60 s (bands at 826 k-points) on 16 vCPUs, summing to 5.7 min.", "BoltzTraP2, band interpolation and Boltzmann transport, 4 runs (12 atoms): from 10 s (6 bands, 454 irreducible k-points) to 16 s (7 bands, 1,151 irreducible k-points) on 4 vCPUs (AMD EPYC), summing to 53 s.", "BoltzTraP2, band interpolation and Boltzmann transport (12 atoms, 7 bands, 3,306 irreducible k-points): 2.0 min on 32 vCPUs (AMD EPYC).", "Together these used 2.6 vCPU-hours."]}}